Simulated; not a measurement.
{"formula": "Cs2PdAuO4", "space_group": "Amm2", "property": "Bader charges", "method": {"name": "r²SCAN, with Bader's analysis of the density", "program": "our DFT code", "known_error": "In our tests on over 100 crystals, our DFT code's and VASP's mean charges of an element differed by 0.01 e in the median, and by about 0.3 e at most, in perchlorates, where our DFT code's match a calculation with all the electrons."}, "notes": ["Sites are numbered by element in the order of the structure's list, and are given only where an element's atoms differ by 0.05 e or more.", "A range is over the atoms of one site, which the magnetic order or its distortion makes unlike.", "A Bader charge is not an oxidation state: in a salt it's usually smaller, and in an alloy it also counts how the atoms share the space.", "Our own script averages the atoms' charges, and gives any maximum of the density on a bond between two like atoms of a non-metal or metalloid to those atoms.", "The values leave out spin–orbit coupling.", "The remaining notes are on the crystal's structure and ground state.", "r²SCAN can choose the wrong magnetic order, or give one to a crystal that really has none."], "caution": "The crystal's structure or ground state is in some doubt; see the notes after the results.", "values": {"mean_charges_e": {"Cs": 0.87, "Pd": 0.99, "Au": 1.09, "O": -0.96}, "charges_of_unlike_sites_e": {"O1": {"from": -0.99, "to": -0.93}, "O2": -0.96}, "mean_basin_volumes_Å3": {"Cs": 37.0, "Pd": 20.9, "Au": 22.2, "O": 15.9}}, "structure": {"cell": {"a": 5.987, "b": 5.199, "c": 12.549}, "sites": [["Cs", "2a", 0, 0, 0], ["Cs", "2b", 0.5, 0, 0.3825], ["Pd", "2a", 0, 0, 0.693], ["Au", "2b", 0.5, 0, 0.6887], ["O", "4c", 0.2448, 0, 0.5867], ["O", "4c", 0.2535, 0, 0.795]], "relaxed_in": "r²SCAN", "starting_structure": "a calculated one from the Open Quantum Materials Database"}, "ground_state": {"method": "r²SCAN", "program": "our DFT code", "energy_above_hull_meV_per_atom": 27, "magnetic_order": "ferromagnetic", "kind_of_order_is_decided_in_this_method": false}, "notes_on_the_results": {"notes": ["The basins leave out 7% of the cell, where the density is under 0.001 electrons per bohr³.", "The remaining notes are on the crystal's structure and ground state.", "The magnetic order is undecided, since an order that lay near or below parallel spins in rougher runs has no final run on this structure.", "A distortion to a lower symmetry shifts atoms by up to 0.05 Å, which is averaged out in the structure that is given.", "Without a U, the gap in r²SCAN of a compound with moments on an open d shell can be several times too narrow."]}, "run_times": {"this_property": ["Our DFT code, r²SCAN single point with Bader charges (32 atoms, 160 k-points, spin-polarised): 6.7 min on 16 vCPUs (Intel Xeon)."]}}